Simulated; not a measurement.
{"formula": "LaNbO3(TeO3)", "space_group": "P-1", "property": "band gap", "method": {"name": "HSE06, without phonons or spin–orbit coupling, but for the values that name the coupling", "program": "dft", "known_error": "In our tests on 35 oxides of early transition metals to which it gave over 4 eV, HSE06's gap was always wider than the measured one, mostly an edge of absorption, by 1.0 eV on average."}, "notes": ["HSE06's band edges were sought on its k-mesh, at points where the ground state's bands lie at or near their edges, and where its own levels pointed to a narrower gap. So a place that symmetry doesn't fix is usually taken from those bands, and is only rough.", "The change that spin–orbit coupling makes to the gap is from HSE06 made self-consistent with it.", "Coordinates of k are in the reciprocal axes of the conventional cell."], "structure": {"cell": {"a": 6.809, "b": 7.438, "c": 10.794, "alpha": 79.73, "beta": 77, "gamma": 89.73}, "sites": [["La", "2i", 0.1712, 0.2157, 0.1546], ["La", "2i", 0.2609, 0.36, 0.4949], ["Nb", "2i", 0.315, 0.0443, 0.8027], ["Nb", "2i", 0.3263, 0.5399, 0.8002], ["Te", "2i", 0.1696, 0.7011, 0.2003], ["Te", "2i", 0.236, 0.87, 0.4977], ["O", "2i", 0.0004, 0.1011, 0.7875], ["O", "2i", 0.0072, 0.4803, 0.8197], ["O", "2i", 0.0319, 0.1786, 0.4043], ["O", "2i", 0.1056, 0.6268, 0.3836], ["O", "2i", 0.2132, 0.7848, 0.8179], ["O", "2i", 0.2494, 0.0662, 0.969], ["O", "2i", 0.318, 0.4457, 0.9642], ["O", "2i", 0.3185, 0.0418, 0.5895], ["O", "2i", 0.3485, 0.6509, 0.5731], ["O", "2i", 0.3564, 0.3148, 0.7193], ["O", "2i", 0.3956, 0.3897, 0.2583], ["O", "2i", 0.4155, 1.002, 0.2194]], "relaxed_in": "r²SCAN", "starting_structure": "a measured one from the Crystallography Open Database"}, "values": {"band_gap_eV": 4.84, "gap_type": "indirect", "valence_top_at": "zone-boundary point k = (0.5, 0.5, 0.5)", "conduction_bottom_at": "near k = (0.27, 0.04, −0.22)", "least_direct_gap_eV": 4.89, "least_direct_gap_at": "near k = (0.29, 0.04, −0.17)", "band_gap_with_spin_orbit_eV": 4.81, "least_direct_gap_with_spin_orbit_eV": 4.86}, "ground_state": {"method": "r²SCAN", "program": "dft", "energy_above_hull_meV_per_atom": 0, "band_gap_eV": 3.87, "band_gap_with_spin_orbit_eV": 3.85, "magnetic_order": "none"}, "run_times": {"this_property": ["HSE06 single point with band energies, 2 runs (36 atoms, 12 k-points): 5.5 min (bands at 3 k-points) and 12 min (bands at 6 k-points) on 16 vCPUs (Intel Xeon).", "HSE06+SOC single point with band energies (36 atoms, 12 k-points, bands at 3 k-points): 2.2 h on 8 vCPUs (AMD EPYC).", "Together these used 22 vCPU-hours."]}}